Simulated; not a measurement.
{"formula": "Bi2MnRuO8", "space_group": "Cmmm", "property": "magnetic moments under pressure", "method": {"name": "r²SCAN+U (U = 1.7 eV on Mn), from cells of slightly less and more volume with the shape and atoms relaxed, at 0 K", "program": "dft", "known_error": "In our tests of r²SCAN on three strongly magnetic metals, the net moment's fall with pressure was within 12% of the measured one in two of them, but three times too small in YFe₂, and in 29 crystals whose d ln m/d ln V was 1 or more, another meta-GGA found no magnetic order in half, and typically differed by a factor of two in the rest."}, "notes": ["The values leave out spin–orbit coupling.", "The remaining notes are on the crystal's structure and ground state.", "The magnetic orders were compared without spin–orbit coupling, which is strong on Ru, and can change which is lowest.", "r²SCAN+U can choose the wrong magnetic order, or give one to a crystal that really has none."], "caution": "The crystal's structure or ground state is in some doubt; see the notes after the results.", "values": {"log_moment_slope_with_log_volume": 0.65, "hydrostatic_bulk_modulus_GPa": 156}, "structure": {"cell": {"a": 6.654, "b": 6.71, "c": 6.709}, "sites": [["Bi", "4k", 0, 0, 0.2491], ["Mn", "2b", 0.5, 0, 0], ["Ru", "2c", 0.5, 0, 0.5], ["O", "4g", 0.2081, 0, 0], ["O", "4h", 0.2103, 0, 0.5], ["O", "8n", 0, 0.3193, 0.2618]], "relaxed_in": "r²SCAN+U (U = 1.7 eV on Mn)", "starting_structure": "a calculated one from the Alexandria database"}, "ground_state": {"method": "r²SCAN+U", "program": "dft", "energy_above_hull_meV_per_atom": 141, "magnetic_order": "antiferromagnetic", "kind_of_order_is_decided_in_this_method": false}, "notes_on_the_results": {"notes": ["With 2% less and more volume (steps of 0.02 in ln V), and the shape and atoms relaxed, in the same magnetic order, the pressure changes by +3.28 and −2.96 GPa, which is a bulk modulus of 156 GPa. Each 1% of volume changes a by 0.36%, b by 0.44% and c by 0.20%.", "The integral of the spin density's size, which is 0.53 μB per atom, changes by −1.30% when squeezed and by +1.29% when stretched, so d ln m/d ln V is 0.65.", "The remaining notes are on the crystal's structure and ground state.", "The crystal comes out as a metal with its U, which suits insulators: a U favours moments, and an order of charges or orbitals that would open a gap can be missed."]}, "run_times": {"this_property": ["r²SCAN+U relaxation in a fixed cell, 6 runs (24 atoms, 288 k-points, spin-polarised): from 46 s (3 steps) to 70 s (5 steps) on 16 vCPUs (AMD EPYC), summing to 5.2 min."]}}